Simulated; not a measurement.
{"formula": "RbK3Ag2As2", "space_group": "Pm", "property": "spin–orbit splittings at the band edges", "method": {"name": "r²SCAN with spin–orbit coupling", "program": "dft", "known_error": "In our tests on 11 semiconductors with no atom heavier than tellurium, r²SCAN's split-off energies were typically 5% under the measured ones (in Carrier and Wei, arXiv:cond-mat/0403409), while its gaps are usually too narrow, and its spin splittings have had only one test against measurement (Sakano et al., arXiv:1205.3005)."}, "notes": ["The bands, and so the gap, were made self-consistent with spin–orbit coupling, with no atom moved.", "Coordinates of k are in the reciprocal axes of the conventional cell.", "The remaining notes are on the crystal's structure and ground state.", "The gap in r²SCAN+rVV10 is typically 20 to 30% too narrow, by our tests."], "values": {"r²SCAN_gap_without_the_coupling_eV": 1.47, "r²SCAN_gap_with_the_coupling_eV": 1.46, "valence_top_at": "zone-boundary point k = (0.5, 0, −0.5)", "conduction_bottom_at": "Γ", "valence_spin_splitting_meV": 0, "valence_spin_splitting_coefficient_α_eV_Å": "under 0.05", "conduction_spin_splitting_meV": 0, "conduction_spin_splitting_coefficient_α_eV_Å": 0.11}, "structure": {"cell": {"a": 6.308, "b": 5.987, "c": 6.486, "beta": 103.45}, "sites": [["Rb", "1a", 0, 0, 0], ["K", "1a", 0.3471, 0, 0.6624], ["K", "1b", 0.0704, 0.5, 0.3688], ["K", "1b", 0.7254, 0.5, 0.7066], ["Ag", "2c", 0.5382, 0.2505, 0.1858], ["As", "1a", 0.7883, 0, 0.451], ["As", "1b", 0.2848, 0.5, 0.9226]], "relaxed_in": "r²SCAN+rVV10", "starting_structure": "a calculated one from the Open Quantum Materials Database"}, "ground_state": {"method": "r²SCAN+rVV10", "program": "dft", "energy_above_hull_meV_per_atom": 4, "magnetic_order": "none"}, "notes_on_the_results": {"notes": ["Without the coupling, neither edge is a threefold level that lies clear of the other bands, so no split-off energy is given.", "Spins at the valence edge: the band's two branches lie within 1 meV of each other. Near the zone-boundary point k = (0.5, 0, −0.5) they have no splitting that is linear in k, or one with a coefficient under 0.05 eV Å. The fit gives about 0.007, which is too small to be resolved here.", "Spins at the conduction edge: the band's two branches lie within 1 meV of each other. Near Γ they part by 2αk, with a linear coefficient α of 0.11 eV Å along [0 1 0] and next to nothing across it. The spins keep mostly to one axis, along [1 0 −1]. Their component along it makes up 96% of their squared length, with each direction of k weighted by its splitting squared. Rashba's pattern makes up 70% of the spins' squared length, with the same weights."]}, "run_times": {"this_property": ["r²SCAN single point, 2 runs (8 atoms): 13 s (36 k-points) and 20 s (160 k-points) on 4 vCPUs.", "r²SCAN single point with band energies, 2 runs (8 atoms, 36 k-points): 16 s (bands at 10 k-points) and 47 s (bands at 111 k-points) on 4 vCPUs (Intel Xeon).", "r²SCAN+SOC single point with band energies (8 atoms, 36 k-points, with a search for the band edges over many further k-points): 50 s on 16 vCPUs (Intel Xeon).", "Together these used 20 vCPU-minutes."]}}